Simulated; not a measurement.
{"formula": "MnCo3", "space_group": "P-6m2", "property": "relaxed structure and formation energy", "method": {"name": "r²SCAN", "program": "dft", "known_error": "On magnetic metals in our tests, it missed measured formation enthalpies by 0.08 eV per atom and volumes by 2% on average."}, "notes": ["A learned potential took the relaxation's first steps, and DFT finished it. No distortion of lower symmetry was looked for, except any that an order of spins or orbitals brings, so the crystal may be unstable against one.", "The hull is built from a list of measured and predicted phases of these elements, in the same method. Most of those were relaxed by a learned potential and then loosely by DFT, which in a few left the potential's cell as it was.", "In our tests the cohesive energies of 22 transition metals missed by 0.4 eV per atom on average, and a compound carries its elements' errors in proportion.", "The states at the Fermi level are averaged over about 0.1 eV.", "A label such as Co1 counts that element's sites, in the structure's order.", "The formation energy is relative to antiferromagnetic δ-Mn (lower in r²SCAN than its usual form) and ferromagnetic fcc Co (lower in r²SCAN than its usual form).", "r²SCAN puts the magnetic metals Cr, Fe and Co too low in energy beside many of their compounds, so one that has been made can seem unstable, most of all where that element is among its competing phases. In our tests, the formation energies of CoSb, Co₂P, Zr₂Co, HfCo₂, FeGe, FeSi and Cr₃Si lay about 0.1 to 0.2 eV per atom above measured ones, but those of Pt's alloys with Cr or Fe (CrPt₃, FePt, FePt₃ and Fe₃Pt) lay about as far below.", "r²SCAN can give a metal moments that are too large, or that the real one lacks, and can choose the wrong order."], "structure": {"cell": {"a": 2.564, "c": 8.103}, "sites": [["Mn", "1a", 0, 0, 0], ["Co", "1b", 0, 0, 0.5], ["Co", "2h", "1/3", "2/3", 0.2607]], "relaxed_in": "r²SCAN", "before_relaxation": {"source": "a calculated one from the Alexandria database", "space_group": "P-6m2", "cell": {"a": 2.49, "c": 7.988}, "sites": [["Mn", "1a", 0, 0, 0], ["Co", "1b", 0, 0, 0.5], ["Co", "2h", "1/3", "2/3", 0.2479]]}}, "values": {"formation_energy_eV_per_atom": 0.134, "energy_above_hull_meV_per_atom": 199, "cohesive_energy_eV_per_atom": 4.22, "band_gap_eV": 0.0, "states_at_fermi_level_per_eV_per_atom": 0.82, "unenhanced_sommerfeld_coefficient_mJ_per_K2_per_mol_of_atoms": 1.92, "density_g_per_cm3": 8.34, "volume_Å3_per_atom": 11.53, "magnetic_order": "ferromagnetic", "kind_of_order_is_decided_in_this_method": true, "net_moment_μB_per_formula_unit": 8.84, "dimensions_of_bonding": 3, "is_polar": false, "nearest_neighbours_Å": {"Co–Co": 2.44, "Mn–Mn": 2.56}, "neighbours": {"Mn": "6 Mn at 2.56 Å and 6 Co at 2.58 Å [anticuboctahedron]", "Co1": "12 Co (6 at 2.44 and 6 at 2.56 Å) [anticuboctahedron]", "Co2": "9 Co (3 at 2.44 and 6 at 2.56 Å) and 3 Mn at 2.58 Å [anticuboctahedron]"}, "lowest_mixture_of_other_formulas": [{"formula": "Co", "share_of_atoms": 0.556}, {"formula": "Mn9Co7", "space_group": "Pm-3m", "share_of_atoms": 0.444, "formation_energy_eV_per_atom": -0.147, "structure_is_by_analogy": true}], "energy_above_that_mixture_meV_per_atom": 199}, "measured": ["Measured on Co0.75Mn0.25 (alloy, Fm-3m): saturation moment per atom 0.5 μB (magnetisation)."], "notes_on_the_results": {"notes": ["Another structure of this formula, one from the Materials Project in space group Pm-3m, lies 105 meV per atom below the crystal. That structure has a formation energy of 0.028 eV per atom and 11.7 Å³ per atom, and is listed with 4 atoms in its primitive cell. On its own mesh of k-points, that structure's gap is zero in r²SCAN (a full calculation may find another magnetic order).", "The relaxed crystal is itself among the listed phases, one built by analogy with a form of Co₃Ni."]}, "run_times": {"relaxation_and_ground_state": ["The learned potential PET-OMat, first guess at the structure, which DFT may not use (4 atoms): 13 s on 4 vCPUs (AMD EPYC).", "r²SCAN single point, 12 runs (spin-polarised): from 10 s (4 atoms, 243 k-points) to 7.3 min (8 atoms, 640 k-points, light settings) on 4 vCPUs, summing to 13 min.", "r²SCAN single point, 2 runs (16 atoms, spin-polarised): 30 s (320 k-points, light settings) and 1.9 min (480 k-points) on 16 vCPUs (AMD EPYC).", "r²SCAN relaxation, 2 runs (4 atoms, 1,125 k-points, spin-polarised, 9 steps): 1.9 to 2.3 min each on 4 vCPUs (AMD EPYC).", "r²SCAN relaxation, 4 runs (spin-polarised): from 61 s (4 atoms, 6,084 k-points, 5 steps) to 3.5 min (16 atoms, 216 k-points, 8 steps) on 16 vCPUs (AMD EPYC), summing to 8.7 min.", "r²SCAN single point with band energies (4 atoms, 6,084 k-points, bands at 345 k-points, spin-polarised): 27 s on 16 vCPUs (AMD EPYC).", "Together these used 4.2 vCPU-hours."]}}